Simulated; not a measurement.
{"formula": "Fe5Ni6Ga", "space_group": "Immm", "property": "orbital make-up of the electronic states", "method": {"name": "r²SCAN, with Löwdin's projections of the states", "program": "our DFT code", "known_error": "In our tests on 61 crystals, our DFT code and VASP agreed within 0.05 eV on a centre and 1 point on a share nine times in ten, but another choice of orbitals often changes a share by 10 to 60% of itself, and typically moves a centre by 0.1 eV, or by 0.3 for an early metal's d and 0.7 for a metal's p."}, "notes": ["Our DFT code projects the states on free atoms' orbitals, made orthogonal by Löwdin's method, and our own script averages over energy, so counts and shares are approximate.", "A shell's centre is the mean energy of the middle 80% of its filled states, over all its element's atoms, and its marks are the means around their 10% and 90% points. Its count includes its share of the bonds, so a formally empty shell has one too.", "Energies are from the Fermi level, and states are counted down to −12 eV, or −17 for Ga 4s and Ga 4p. A shell may have gaps between its marks, so its centre is a mean and needn't be a level. Weight in a distant band can pull a mark far out, and the centre too.", "Densities of states are of both spins, and are converged to about 5%, except beside narrow peaks and in dips. Those at the Fermi level are averaged over about 0.1 eV, so beside a steep edge they take in its tail.", "The rest of the states lies in shells that aren't named, such as most elements' outer s, or in no orbital, as between the atoms. Most metals' empty p shells aren't projected on, so their neighbours' counts and shares take in part of that weight.", "The remaining notes are on the crystal's structure and ground state.", "r²SCAN puts the magnetic metals Cr, Fe and Co too low in energy beside many of their compounds, so one that has been made can seem unstable, most of all where that element is among its competing phases.", "r²SCAN can give a metal moments that are too large, or that the real one lacks, and can choose the wrong order."], "values": {"filled_shells": {"Fe 3d": {"electrons_per_atom": 6.7, "centre_eV": -3.16, "lower_mark_eV": -5.1, "upper_mark_eV": -1.0}, "Ni 3d": {"electrons_per_atom": 8.8, "centre_eV": -2.4, "lower_mark_eV": -4.3, "upper_mark_eV": -1.1}, "Ga 4s": {"electrons_per_atom": 1.3, "centre_eV": -7.81, "lower_mark_eV": -10.0, "upper_mark_eV": -2.7}, "Ga 4p": {"electrons_per_atom": 2.8, "centre_eV": -4.32, "lower_mark_eV": -7.2, "upper_mark_eV": -1.2}}, "states_at_the_fermi_level_per_eV_per_atom": 0.56, "mean_states_per_eV_per_atom_in_ranges_from_the_fermi_level": {"−1.5 to 0 eV": 1.04, "−0.3 to 0 eV": 0.56, "0 to 0.3 eV": 0.48, "0 to 1.5 eV": 0.79}, "shares_at_the_fermi_level_percent": {"Fe 3d": 48, "Ni 3d": 32, "Ga 4p": 4, "Ga 4s": 1, "the rest": 15}, "states_at_the_fermi_level_per_eV_per_atom_of_its_element": {"Fe 3d": 0.64, "Ni 3d": 0.36, "Ga 4s": 0.055, "Ga 4p": 0.25}}, "structure": {"cell": {"a": 3.604, "b": 6.95, "c": 10.857}, "sites": [["Fe", "2a", 0, 0, 0], ["Fe", "4i", 0, 0, 0.3242], ["Fe", "4j", 0.5, 0, 0.1604], ["Ni", "4h", 0, 0.2423, 0.5], ["Ni", "8l", 0, 0.2534, 0.1679], ["Ga", "2d", 0.5, 0, 0.5]], "relaxed_in": "r²SCAN", "starting_structure": "a calculated one from the Alexandria database"}, "ground_state": {"method": "r²SCAN", "program": "our DFT code", "energy_above_hull_meV_per_atom": 16, "magnetic_order": "ferromagnetic"}, "notes_on_the_results": {"notes": ["Within 1.5 eV of the Fermi level the density of states, per eV and atom and averaged over about 0.1 eV, is highest (2.74) at the lower end of that range. Within 1.5 eV of the Fermi level it is lowest (0.47) at +0.15 eV."]}, "run_times": {"this_property": ["Our DFT code, r²SCAN single point with density of states (12 atoms, 11×11×11 k-mesh, 21×21×21 k-mesh for the density of states, spin-polarised): 6.9 min on 16 vCPUs (Intel Xeon)."]}}